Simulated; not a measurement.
{"material": "amorphous Ga₂O₃", "nominal_atomic_percent": {"Ga": 40.0, "O": 60.0}, "how_its_cells_were_made": "The learned potential PET-MAD-S 1.6 cooled 6 melts of about 100 atoms (starting temperature 2700 to 3000 K) at 60 to 67 K/ps, with its pressure corrected to DFT's, to 45% of their starting temperature, and then to 300 K in a few ps. VASP, in r²SCAN+rVV10 without spin, then relaxed each glass's atoms and volume at 0 K. Springs kept the hot anions from pairing. So fast a quench leaves more disorder than a real glass has, and the composition may really crystallise or unmix.", "cell": "Number 5 of 6. One cell's values scatter about the glass's.", "atoms_in_the_cell": {"Ga": 40, "O": 60}, "structure": {"method": "A learned potential's quench, last relaxed in r²SCAN+rVV10 by our DFT code.", "cubic_cell_side_angstrom": 10.452, "positions_angstrom": {"Ga": [[2.68, 9.43, 9.87], [8.0, 4.25, 6.49], [4.06, 5.53, 2.42], [6.89, 2.86, 4.41], [7.31, 0.93, 2.43], [9.79, 5.53, 3.97], [8.6, 2.98, 1.2], [10.22, 7.25, 9.61], [10.11, 2.43, 4.22], [5.37, 1.86, 6.61], [8.42, 0.61, 5.78], [4.86, 1.46, 9.81], [6.98, 6.02, 1.01], [2.86, 3.92, 7.54], [9.21, 7.84, 6.04], [4.15, 7.48, 7.28], [0.52, 4.29, 1.27], [1.67, 1.45, 2.14], [2.14, 4.74, 4.42], [3.42, 1.87, 4.41], [6.79, 6.08, 4.14], [5.46, 8.01, 10.24], [2.7, 10.06, 6.6], [9.74, 10.17, 0.85], [1.34, 7.06, 1.72], [10.25, 9.83, 8.28], [7.7, 8.37, 2.78], [5.27, 4.66, 8.77], [6.77, 9.95, 7.79], [1.07, 6.48, 6.88], [5.56, 9.23, 4.9], [8.72, 4.56, 9.31], [2.66, 7.99, 4.46], [5.26, 2.98, 1.54], [1.45, 1.77, 9.82], [10.41, 2.46, 7.54], [2.62, 6.47, 9.73], [7.11, 6.66, 8.07], [0.23, 9.58, 3.88], [4.56, 10.07, 2.23]], "O": [[3.43, 5.07, 8.87], [1.35, 8.22, 3.09], [4.42, 9.13, 6.49], [5.24, 2.07, 4.67], [1.05, 0.32, 0.74], [10.33, 1.16, 8.9], [1.83, 4.77, 6.24], [10.27, 8.04, 7.53], [4.25, 9.11, 0.69], [8.01, 6.52, 6.44], [5.7, 0.9, 8.29], [0.96, 5.32, 3.04], [4.16, 8.89, 3.73], [1.56, 8.04, 0.04], [0.05, 6.69, 5.27], [7.1, 4.59, 8.22], [6.75, 7.88, 4.4], [1.05, 6.15, 8.71], [9.85, 3.33, 2.5], [5.17, 3.26, 10.16], [6.51, 8.42, 8.7], [2.6, 7.34, 6.3], [6.91, 2.83, 2.46], [9.29, 9.25, 2.4], [3.27, 0.86, 2.85], [1.66, 2.78, 8.24], [9.9, 3.49, 10.31], [1.76, 2.89, 0.94], [1.89, 2.92, 4.17], [9.2, 9.37, 5.02], [10.11, 1.59, 5.95], [9.29, 4.04, 4.92], [9.48, 4.02, 7.65], [3.45, 1.23, 6.18], [0.07, 6.08, 0.79], [7.67, 4.43, 0.52], [2.92, 6.15, 1.14], [5.69, 6.15, 10.09], [7.3, 2.4, 6.31], [3.73, 7.9, 9.06], [9.6, 9.04, 9.88], [1.71, 9.54, 5.14], [8.39, 6.4, 3.13], [4.61, 3.38, 7.39], [5.42, 1.1, 1.15], [8.57, 6.43, 9.32], [3.32, 6.14, 4.02], [0.37, 0.9, 3.32], [8.56, 10.24, 7.49], [1.78, 9.78, 8.17], [8.23, 1.46, 4.04], [5.87, 5.79, 2.52], [6.57, 10.38, 5.94], [4.02, 3.71, 2.6], [6.97, 7.88, 1.12], [6.37, 9.95, 2.99], [5.41, 6.23, 7.35], [6.68, 4.58, 5.08], [8.45, 1.1, 1.0], [3.14, 0.84, 9.82]]}}, "density": {"method": "The volume that VASP's r²SCAN+rVV10 gave after the learned potential's quench.", "known_error": "It was 4% from the measured density (root mean square) in 45 oxide glasses and dense films.", "g_per_cm3": 5.45}, "thermal_conductivity": {"method": "Calculated by the harmonic theory of Allen and Feldman, in r²SCAN+rVV10 without spin, by our plane-wave PAW DFT code. That relaxed the cell's atoms again at its volume, to 0.003 eV/Å, and found its force constants by perturbation theory, at 500 eV and Γ. They were interpolated to 4×4×4 wavevectors, with the long-ranged forces of the Born charges. A mode's diffusivity sums its couplings to the others by the heat flux, and we gave that sum's delta function a Gaussian's standard deviation of 1.1 meV, which is four spacings of the lower half of the modes. The modes have Bose–Einstein statistics, and the structure is frozen at every temperature. Anharmonicity, the long free paths of sound waves, any electrons' heat and a film's interfaces are left out.", "known_error": "It usually reads low, and it failed its check on films. For about 55 bulk oxide glasses at room temperature, it gave a median 0.8 of the measured value, and 0.65 to 1.1 for eight in ten. About a quarter of those were measured as diffusivities, which we multiplied by our own heat capacities. For 19 oxide and nitride films the median was 0.8 too, but that range was 0.5 to 1.6, and it predicted the changes between one laboratory's films no better than assuming none. In–Zn and In–Ga–Zn oxides read 0.45 to 0.75, and no oxide of Hf or Zr could be checked. Other temperatures are nearly unchecked, and the cold values can be much lower still, as Si₃N₄'s was at 100 K.", "at_300_k_w_per_m_k": 0.972, "along_x_y_and_z_at_300_k_w_per_m_k": [0.914, 0.95, 1.05], "by_temperature_w_per_m_k": {"100 K": 0.511, "150 K": 0.696, "200 K": 0.822, "250 K": 0.91, "300 K": 0.972, "400 K": 1.05, "500 K": 1.09, "600 K": 1.12}}, "dielectric_response": {"method": "Perturbation theory in r²SCAN+rVV10 by our DFT code, on a shifted 2×2×2 mesh, with the ions' part from the harmonic modes at Γ. One soft mode can dominate that part in a cell.", "known_error": "These weren't themselves checked against measurements. In 356 oxide cells both constants were a median 2% above those of a method in VASP, whose static constant erred by about 25% against measured oxides. That one was 1.6 to 1.8 times too high for five of nine films with much La or Zr, and only 0.4 to 0.6 of the four highest measured constants, those of Nb₂O₅, SrTa₂O₆, LaLuO₃ and a bismuth borate.", "electronic_dielectric_constant": 3.67, "static_dielectric_constant": 12.5, "mean_born_charges_e": {"Ga": 3.01, "O": -2.0}}, "run_times": ["r²SCAN+rVV10 relaxation, perturbation theory with a field and Allen–Feldman sums in our DFT code (100 atoms): 601 s on 16 vCPUs (AMD EPYC)."]}